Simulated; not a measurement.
{"material": "amorphous Si₀.₈Sr₀.₂O₁.₈ on GaN", "family": "amorphous insulators on GaN and silicon carbide", "design": {"channel": "GaN", "host": "Si", "guest": "Sr", "share": 0.2, "nitrogen": 0}, "what": "one cell of amorphous Si₀.₈Sr₀.₂O₁.₈", "formula": "Sr8O72Si32", "method": "Quenched from the melt with the learned potential PET-MAD, which also gave the vibrations, and relaxed with its cell in r²SCAN (our DFT code). The gap with vibrations is from one snapshot, so its difference from the gap at rest is noisy. A gap is at Γ. It passes over one filled level for every 20 anions, and up to as many empty ones that are spread over fewer than ten atoms. The optical permittivity is from r²SCAN in VASP.", "check_against_measurements": {"summary": "Barriers for holes were compared with 18 photoemission values from three groups, mostly of simple oxides on GaN. A change of insulator within one group's values was 0.63 eV off, against 1.03 eV for predicting no change, but among the metal oxides alone it was hardly better than predicting no change. Barriers for electrons failed the same check (1.6 eV off, no better than no change), and oxynitrides, the interface's own dipole and the other properties are unchecked.", "properties": {"barrier for holes": {"bar": "missed, with an error in a change of 0.63 eV, where 0.5 was allowed and predicting no change gives 1.03", "least_change_taken_as_resolved": "0.65 eV"}}, "failed": {"barrier for electrons": "an error in a change of 1.63 eV, against a bar of 0.50 and 1.60 for predicting no change"}}, "known_limit": "Against 12 measured cases on GaN and SiC, ten of this method's conduction edges were within about 0.8 eV, as often high as low. MgO's was about 3 eV too low, and that of an oxide of Al and Ti 1.5 eV too high. So a change in the barrier for electrons between insulators was no better than predicting none.", "caveats": ["By our own rule, a cell is partly crystallised if its cations' strongest Bragg peak is over half a perfect crystal's. Glassy ones have 0.15 to 0.4 of it, and some lie between.", "The hybrid's gaps of these glasses can miss those of real films by about 2 eV either way. Silica's is 9.9 eV against a measured 8.9 (Afanas'ev and Stesmans, 2000), and MgO's barriers on GaN are 2.3 eV for holes and 0.1 for electrons, against a measured 1.2 and 2.8 (Supardan and colleagues, 2019)."], "quench_ps": 13.8, "partly_crystallised": false, "density_g_cm3": 2.661, "optical_permittivity_zz": 2.286, "gap_ev": {"r2scan": 4.684, "hse06": 5.732, "dielectric_dependent_pbe0": 8.297, "dielectric_dependent_pbe0_with_vibrations": 8.241}, "cations": {"Si": {"anions_around": 4.0, "median_bond_angstrom": 1.625}, "Sr": {"anions_around": 6.125, "median_bond_angstrom": 2.587}}, "largest_force_left_ev_angstrom": 0.049, "structure_from_learned_potential": {"lattice_angstrom": [[11.943, 0.0, 0.0], [0.0, 11.943, 0.0], [0.0, 0.0, 11.943]], "sites_fractional": [["Si", 0.2726, 0.1683, 0.3971], ["O", 0.5913, 0.9182, 0.4125], ["Sr", 0.4291, 0.8048, 0.3707], ["O", 0.8921, 0.873, 0.5443], ["Sr", 0.9822, 0.5341, 0.0197], ["Si", 0.2758, 0.9734, 0.7036], ["Si", 0.4467, 0.4934, 0.5003], ["O", 0.9132, 0.0281, 0.6847], ["O", 0.7294, 0.4935, 0.5255], ["O", 0.9506, 0.0482, 0.9071], ["O", 0.9341, 0.4417, 0.4647], ["Si", 0.667, 0.2525, 0.3144], ["Sr", 0.2591, 0.2775, 0.0668], ["O", 0.648, 0.3847, 0.9807], ["O", 0.173, 0.5789, 0.0682], ["O", 0.74, 0.0374, 0.536], ["O", 0.2686, 0.7256, 0.4712], ["Sr", 0.1039, 0.1527, 0.6232], ["O", 0.1377, 0.155, 0.4001], ["Si", 0.3342, 0.2096, 0.8154], ["O", 0.0275, 0.2507, 0.7682], ["O", 0.4226, 0.4589, 0.3717], ["Si", 0.0835, 0.9187, 0.2099], ["Si", 0.621, 0.619, 0.2203], ["O", 0.3338, 0.5311, 0.5635], ["O", 0.8212, 0.6625, 0.9661], ["O", 0.5017, 0.3922, 0.5708], ["O", 0.1154, 0.1268, 0.0272], ["O", 0.5382, 0.2833, 0.3377], ["O", 0.993, 0.5932, 0.3172], ["Si", 0.012, 0.1121, 0.356], ["Si", 0.4257, 0.347, 0.291], ["O", 0.3148, 0.8836, 0.7996], ["O", 0.664, 0.58, 0.8505], ["O", 0.7321, 0.7147, 0.5185], ["Si", 0.7479, 0.6884, 0.8492], ["Si", 0.868, 0.0079, 0.5549], ["O", 0.8731, 0.7755, 0.3509], ["Sr", 0.9381, 0.23, 0.0777], ["O", 0.2799, 0.5665, 0.8614], ["O", 0.642, 0.4973, 0.1646], ["O", 0.9495, 0.6625, 0.5217], ["Si", 0.7017, 0.9121, 0.9404], ["Si", 0.6328, 0.0373, 0.4463], ["O", 0.9075, 0.7016, 0.1476], ["O", 0.0745, 0.7889, 0.2478], ["Si", 0.7089, 0.3977, 0.1048], ["Si", 0.2323, 0.619, 0.5363], ["Si", 0.8014, 0.7424, 0.0745], ["Sr", 0.4936, 0.7923, 0.0554], ["O", 0.3105, 0.276, 0.3281], ["Si", 0.3333, 0.9891, 0.1483], ["O", 0.3753, 0.9784, 0.6087], ["O", 0.4993, 0.6686, 0.2243], ["Si", 0.2148, 0.6396, 0.9615], ["Si", 0.8113, 0.39, 0.4922], ["Si", 0.1002, 0.3356, 0.8377], ["O", 0.8401, 0.4093, 0.0894], ["Si", 0.6691, 0.6031, 0.4723], ["O", 0.6867, 0.7118, 0.1385], ["O", 0.3543, 0.119, 0.1592], ["O", 0.5395, 0.4146, 0.791], ["O", 0.7972, 0.8713, 0.0339], ["O", 0.0148, 0.9425, 0.0942], ["O", 0.2342, 0.3006, 0.8358], ["O", 0.2806, 0.7587, 0.9767], ["O", 0.2114, 0.9497, 0.1953], ["O", 0.4247, 0.3544, 0.1599], ["O", 0.66, 0.7898, 0.8888], ["O", 0.1038, 0.6604, 0.869], ["O", 0.8299, 0.3062, 0.5986], ["O", 0.7556, 0.3257, 0.387], ["O", 0.334, 0.9604, 0.0093], ["O", 0.5317, 0.1065, 0.5136], ["Si", 0.5208, 0.3278, 0.6877], ["O", 0.8341, 0.7188, 0.7553], ["O", 0.6352, 0.2545, 0.6802], ["Sr", 0.0197, 0.8003, 0.715], ["Sr", 0.5289, 0.1601, 0.0663], ["O", 0.1012, 0.4588, 0.7687], ["O", 0.687, 0.6082, 0.3388], ["O", 0.9501, 0.088, 0.4804], ["O", 0.3474, 0.0507, 0.3925], ["O", 0.6017, 0.974, 0.9995], ["O", 0.8087, 0.1856, 0.7952], ["O", 0.761, 0.9772, 0.8372], ["O", 0.0649, 0.3571, 0.9667], ["O", 0.5362, 0.5998, 0.5007], ["O", 0.0266, 0.9857, 0.3113], ["O", 0.4246, 0.9053, 0.1968], ["Si", 0.0035, 0.5567, 0.4485], ["Si", 0.17, 0.5728, 0.779], ["O", 0.7623, 0.3959, 0.7923], ["O", 0.3968, 0.1973, 0.9302], ["O", 0.1327, 0.9225, 0.9131], ["O", 0.9587, 0.1953, 0.2709], ["Si", 0.2637, 0.8849, 0.9248], ["O", 0.1313, 0.5413, 0.4825], ["Si", 0.4014, 0.0766, 0.5197], ["Si", 0.0598, 0.0147, 0.986], ["Si", 0.653, 0.446, 0.8575], ["Si", 0.8602, 0.0624, 0.8068], ["O", 0.6785, 0.1206, 0.3436], ["O", 0.178, 0.6447, 0.6648], ["O", 0.4165, 0.2487, 0.7145], ["O", 0.3095, 0.1824, 0.5322], ["Si", 0.7627, 0.2845, 0.7148], ["O", 0.2709, 0.0982, 0.7633], ["O", 0.6881, 0.2772, 0.1773], ["Si", 0.9643, 0.7162, 0.2695], ["Si", 0.8554, 0.7565, 0.4842], ["O", 0.1536, 0.9517, 0.6562]]}, "structure_after_r2scan": {"lattice_angstrom": [[11.943, -0.088, -0.033], [-0.088, 11.989, 0.307], [-0.033, 0.307, 12.001]], "sites_fractional": [["Si", 0.2688, 0.1696, 0.3979], ["O", 0.585, 0.9218, 0.4161], ["Sr", 0.4357, 0.7938, 0.3749], ["O", 0.8868, 0.8728, 0.5385], ["Sr", 0.9837, 0.5313, 0.0221], ["Si", 0.2715, 0.9784, 0.7115], ["Si", 0.4429, 0.4926, 0.4966], ["O", 0.9092, 0.0252, 0.6804], ["O", 0.7248, 0.4893, 0.5293], ["O", 0.9523, 0.0419, 0.8993], ["O", 0.928, 0.446, 0.4655], ["Si", 0.6588, 0.2593, 0.3151], ["Sr", 0.2704, 0.2769, 0.0629], ["O", 0.6462, 0.3832, 0.9774], ["O", 0.1726, 0.5729, 0.0736], ["O", 0.7347, 0.0361, 0.5367], ["O", 0.2671, 0.723, 0.4664], ["Sr", 0.098, 0.1559, 0.6236], ["O", 0.1342, 0.1556, 0.4024], ["Si", 0.3337, 0.2094, 0.8173], ["O", 0.0328, 0.2564, 0.7658], ["O", 0.4084, 0.4592, 0.3728], ["Si", 0.0832, 0.9293, 0.2133], ["Si", 0.6275, 0.6143, 0.2181], ["O", 0.3354, 0.5299, 0.5653], ["O", 0.8184, 0.6556, 0.971], ["O", 0.5034, 0.3921, 0.5665], ["O", 0.119, 0.1301, 0.0121], ["O", 0.5324, 0.2947, 0.3381], ["O", 0.0023, 0.5996, 0.3241], ["Si", 0.0106, 0.1115, 0.3552], ["Si", 0.4187, 0.3554, 0.2884], ["O", 0.3103, 0.8869, 0.8088], ["O", 0.6701, 0.5763, 0.8425], ["O", 0.7308, 0.7111, 0.5075], ["Si", 0.7496, 0.6867, 0.8512], ["Si", 0.8626, 0.006, 0.5524], ["O", 0.8772, 0.7764, 0.3456], ["Sr", 0.9436, 0.2283, 0.07], ["O", 0.2868, 0.5694, 0.8712], ["O", 0.6496, 0.5014, 0.1538], ["O", 0.9479, 0.6639, 0.5232], ["Si", 0.7025, 0.9039, 0.9368], ["Si", 0.6262, 0.0395, 0.449], ["O", 0.914, 0.699, 0.1473], ["O", 0.0778, 0.7965, 0.2442], ["Si", 0.7082, 0.3975, 0.0997], ["Si", 0.2336, 0.6181, 0.5407], ["Si", 0.8066, 0.7381, 0.0734], ["Sr", 0.491, 0.7907, 0.0633], ["O", 0.3062, 0.2741, 0.3191], ["Si", 0.3365, 0.9898, 0.1509], ["O", 0.3707, 0.983, 0.6181], ["O", 0.5061, 0.6616, 0.2276], ["Si", 0.2176, 0.6367, 0.9675], ["Si", 0.8055, 0.3903, 0.4909], ["Si", 0.1049, 0.3374, 0.8373], ["O", 0.8397, 0.4024, 0.0838], ["Si", 0.6691, 0.5981, 0.4672], ["O", 0.6928, 0.7152, 0.1423], ["O", 0.3725, 0.1169, 0.1547], ["O", 0.5401, 0.4152, 0.7849], ["O", 0.8055, 0.8655, 0.0236], ["O", 0.0104, 0.9581, 0.1003], ["O", 0.2378, 0.2998, 0.8434], ["O", 0.2807, 0.7564, 0.9853], ["O", 0.2098, 0.9683, 0.1977], ["O", 0.4177, 0.3755, 0.1587], ["O", 0.6599, 0.783, 0.8895], ["O", 0.1099, 0.658, 0.87], ["O", 0.8234, 0.3017, 0.5967], ["O", 0.7504, 0.3309, 0.3851], ["O", 0.3336, 0.9591, 0.0145], ["O", 0.5281, 0.1064, 0.5155], ["Si", 0.5187, 0.3285, 0.6868], ["O", 0.838, 0.7243, 0.7605], ["O", 0.6294, 0.2514, 0.6865], ["Sr", 0.0219, 0.7964, 0.7104], ["Sr", 0.5423, 0.1468, 0.0576], ["O", 0.1139, 0.462, 0.7671], ["O", 0.6944, 0.5938, 0.3358], ["O", 0.9447, 0.0886, 0.477], ["O", 0.3421, 0.0531, 0.3966], ["O", 0.6056, 0.9623, 0.9996], ["O", 0.8107, 0.1813, 0.7928], ["O", 0.7564, 0.9751, 0.8323], ["O", 0.0664, 0.36, 0.9631], ["O", 0.5348, 0.5986, 0.4888], ["O", 0.0278, 0.9854, 0.3179], ["O", 0.4189, 0.8978, 0.2023], ["Si", 0.0026, 0.5596, 0.4556], ["Si", 0.1803, 0.5758, 0.784], ["O", 0.7609, 0.3901, 0.7895], ["O", 0.405, 0.1936, 0.9273], ["O", 0.1305, 0.918, 0.926], ["O", 0.9602, 0.1935, 0.2641], ["Si", 0.2617, 0.8841, 0.934], ["O", 0.1271, 0.5402, 0.5], ["Si", 0.3972, 0.0776, 0.5217], ["Si", 0.06, 0.017, 0.9836], ["Si", 0.654, 0.4432, 0.8516], ["Si", 0.8595, 0.0574, 0.8019], ["O", 0.6689, 0.1271, 0.3456], ["O", 0.1914, 0.6506, 0.6688], ["O", 0.4094, 0.2544, 0.7122], ["O", 0.3084, 0.1846, 0.5301], ["Si", 0.7589, 0.2812, 0.7147], ["O", 0.267, 0.1009, 0.7679], ["O", 0.6793, 0.2807, 0.1783], ["Si", 0.9697, 0.7193, 0.2681], ["Si", 0.8553, 0.7573, 0.4786], ["O", 0.1495, 0.9566, 0.663]]}, "run_times": ["r²SCAN and HSE06 on the channel's crystal in our DFT code (4 atoms): 11 s on 16 vCPUs (Intel Xeon).", "melt, quench and vibrations of the glass with PET-MAD, 6 runs (112 atoms): 2,653 to 2,902 s each on 4 vCPUs (AMD EPYC).", "r²SCAN relaxation of the glass in our DFT code, 6 runs (112 atoms): 242 to 534 s each on 16 vCPUs (AMD EPYC, Intel Xeon).", "levels of the glass in our DFT code, once with HSE06 and twice with dielectric-dependent PBE0, 6 runs (112 atoms): 227 to 497 s each on 16 vCPUs (AMD EPYC, Intel Xeon).", "melt and quench of the insulator on the channel with PET-MAD, 10 runs (289 atoms): 871 to 1,677 s each on 16 vCPUs (AMD EPYC, Intel Xeon).", "r²SCAN relaxation of the stack in our DFT code, 10 runs (379 atoms): 331 to 816 s each on 16 vCPUs (AMD EPYC, Intel Xeon)."]}